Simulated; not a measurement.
{"formula": "Ba2InAsO", "space_group": "P2_1/m", "property": "band gap", "method": {"name": "HSE06, without phonons or spin–orbit coupling, but for the values that name the coupling", "program": "dft", "known_error": "In our tests on 150 semiconductors to which it gave 1 to 4 eV, HSE06 missed the measured gap by 0.3 eV on average, and was up to about 1 eV too narrow in ionic ones."}, "notes": ["HSE06's band edges were sought on its k-mesh, at points where the ground state's bands lie at or near their edges, and where its own levels pointed to a narrower gap. So a place that symmetry doesn't fix is usually taken from those bands, and is only rough.", "Coordinates of k are in the reciprocal axes of the conventional cell."], "structure": {"cell": {"a": 6.993, "b": 4.378, "c": 9.621, "beta": 103.62}, "sites": [["Ba", "2e", 0.2108, 0.25, 0.4734], ["Ba", "2e", 0.2253, 0.25, 0.8832], ["In", "2e", 0.7291, 0.25, 0.8179], ["As", "2e", 0.5257, 0.25, 0.2682], ["O", "2e", 0.9296, 0.25, 0.6622]], "relaxed_in": "r²SCAN+rVV10", "starting_structure": "a calculated one from the Alexandria database"}, "values": {"band_gap_eV": 1.01, "gap_type": "indirect", "valence_top_at": "near k = (0.46, 0.1, −0.49)", "conduction_bottom_at": "zone-boundary point k = (0.5, 0, 0)", "least_direct_gap_eV": 1.22, "least_direct_gap_at": "near k = (0.5, 0, −0.17)", "band_gap_with_spin_orbit_eV": 1.01}, "ground_state": {"method": "r²SCAN+rVV10", "program": "dft", "energy_above_hull_meV_per_atom": 71, "band_gap_eV": 0.83, "magnetic_order": "none"}, "notes_on_the_results": {"notes": ["Spin–orbit coupling doesn't change the gap in r²SCAN on this structure, and so is taken not to change HSE06's."]}, "run_times": {"this_property": ["HSE06 single point with band energies (10 atoms, 60 k-points, bands at 6 k-points): 28 s on 16 vCPUs (AMD EPYC).", "r²SCAN single point, 2 runs (10 atoms): 8 s (36 k-points) and 15 s (140 k-points) on 4 vCPUs (AMD EPYC).", "r²SCAN single point with band energies (10 atoms, 80 k-points, bands at 143 k-points): 11 s on 16 vCPUs (Intel Xeon).", "r²SCAN single point with band energies (10 atoms, 80 k-points, bands at 42 k-points): 26 s on 4 vCPUs (AMD EPYC).", "r²SCAN+SOC single point with band energies (10 atoms, 60 k-points, with a search for the band edges over many further k-points): 14 s on 16 vCPUs (AMD EPYC).", "Together these used 17 vCPU-minutes.", "Of these, the runs added for a study of the band edges with spin–orbit coupling (methods run: r²SCAN, r²SCAN+SOC) used 9.9 vCPU-minutes.", "A calculation may also rest on runs that weren't added for it."]}}